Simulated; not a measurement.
{"material": "amorphous Sm₀.₆Ga₀.₄O₁.₅ on 4H-SiC", "family": "amorphous insulators on GaN and silicon carbide", "design": {"channel": "4H-SiC", "host": "Sm", "guest": "Ga", "share": 0.4, "nitrogen": 0}, "what": "one cell of amorphous Sm₀.₆Ga₀.₄O₁.₅", "formula": "Ga17Sm25O63", "method": "Quenched from the melt with the learned potential PET-MAD, which also gave the vibrations, and relaxed with its cell in r²SCAN (our DFT code). The gap with vibrations is from one snapshot, so its difference from the gap at rest is noisy. A gap is at Γ. It passes over one filled level for every 20 anions, and up to as many empty ones that are spread over fewer than ten atoms. The optical permittivity is from r²SCAN in VASP.", "check_against_measurements": {"summary": "Barriers for holes were compared with 18 photoemission values from three groups, mostly of simple oxides on GaN. A change of insulator within one group's values was 0.63 eV off, against 1.03 eV for predicting no change, but among the metal oxides alone it was hardly better than predicting no change. Barriers for electrons failed the same check (1.6 eV off, no better than no change), and oxynitrides, the interface's own dipole and the other properties are unchecked.", "properties": {"barrier for holes": {"bar": "missed, with an error in a change of 0.63 eV, where 0.5 was allowed and predicting no change gives 1.03", "least_change_taken_as_resolved": "0.65 eV"}}, "failed": {"barrier for electrons": "an error in a change of 1.63 eV, against a bar of 0.50 and 1.60 for predicting no change"}}, "known_limit": "Against 12 measured cases on GaN and SiC, ten of this method's conduction edges were within about 0.8 eV, as often high as low. MgO's was about 3 eV too low, and that of an oxide of Al and Ti 1.5 eV too high. So a change in the barrier for electrons between insulators was no better than predicting none. Where our DFT code holds a lanthanide's 4f shell in the core, it uses pslibrary's PAW files with an added f projector. That projector was set by agreement with VASP, so a repeat in VASP isn't wholly independent.", "caveats": ["The learned potential treated Sm as Y. DFT has Sm with its 4f shell in the core, so the edges leave out any 4f levels.", "By our own rule, a cell is partly crystallised if its cations' strongest Bragg peak is over half a perfect crystal's. Glassy ones have 0.15 to 0.4 of it, and some lie between.", "The hybrid's gaps of these glasses can miss those of real films by about 2 eV either way. Silica's is 9.9 eV against a measured 8.9 (Afanas'ev and Stesmans, 2000), and MgO's barriers on GaN are 2.3 eV for holes and 0.1 for electrons, against a measured 1.2 and 2.8 (Supardan and colleagues, 2019)."], "quench_ps": 14.1, "partly_crystallised": false, "density_g_cm3": 6.401, "optical_permittivity_zz": 3.749, "gap_ev": {"r2scan": 3.507, "hse06": 4.53, "dielectric_dependent_pbe0": 5.421, "dielectric_dependent_pbe0_with_vibrations": 5.185}, "cations": {"Ga": {"anions_around": 4.235, "median_bond_angstrom": 1.87}, "Sm": {"anions_around": 6.52, "median_bond_angstrom": 2.37}}, "largest_force_left_ev_angstrom": 0.033, "structure_from_learned_potential": {"lattice_angstrom": [[11.426, 0.0, 0.0], [0.0, 11.426, 0.0], [0.0, 0.0, 11.426]], "sites_fractional": [["Ga", 0.3328, 0.7898, 0.5367], ["O", 0.8374, 0.0282, 0.4921], ["O", 0.3269, 0.1564, 0.3749], ["Ga", 0.9584, 0.0085, 0.1186], ["Sm", 0.7048, 0.9424, 0.1317], ["O", 0.1032, 0.165, 0.4474], ["O", 0.2446, 0.8032, 0.9807], ["Sm", 0.9314, 0.92, 0.8642], ["O", 0.0938, 0.8861, 0.7703], ["O", 0.5354, 0.9002, 0.2265], ["O", 0.398, 0.7498, 0.3974], ["O", 0.3485, 0.2525, 0.6055], ["O", 0.3017, 0.7485, 0.6921], ["O", 0.6459, 0.6551, 0.3825], ["Sm", 0.1956, 0.0066, 0.3645], ["Ga", 0.8477, 0.8737, 0.4442], ["Sm", 0.7221, 0.7233, 0.9267], ["O", 0.4284, 0.4811, 0.418], ["Ga", 0.8419, 0.4106, 0.0348], ["Sm", 0.9517, 0.5502, 0.8431], ["O", 0.1304, 0.6159, 0.8106], ["Ga", 0.1764, 0.6639, 0.9562], ["Sm", 0.3122, 0.6064, 0.302], ["Sm", 0.0957, 0.7321, 0.6622], ["O", 0.2748, 0.9426, 0.5235], ["O", 0.516, 0.5702, 0.6185], ["O", 0.02, 0.0739, 0.9802], ["Sm", 0.5635, 0.253, 0.0806], ["O", 0.1556, 0.1868, 0.7234], ["O", 0.848, 0.2934, 0.3895], ["O", 0.9265, 0.3845, 0.1717], ["O", 0.9391, 0.3369, 0.6463], ["Ga", 0.344, 0.4328, 0.9525], ["Ga", 0.6305, 0.8645, 0.6561], ["O", 0.1929, 0.6658, 0.4928], ["Sm", 0.6063, 0.4133, 0.8582], ["O", 0.8384, 0.0833, 0.2009], ["O", 0.4316, 0.6581, 0.1584], ["O", 0.1681, 0.3995, 0.5672], ["Sm", 0.2135, 0.1062, 0.0814], ["Ga", 0.7812, 0.3614, 0.6101], ["O", 0.3059, 0.062, 0.9312], ["Ga", 0.0182, 0.4529, 0.5612], ["Sm", 0.4094, 0.8365, 0.0878], ["Sm", 0.8218, 0.4659, 0.3167], ["Sm", 0.116, 0.4181, 0.0926], ["O", 0.6041, 0.2161, 0.2601], ["Ga", 0.5688, 0.541, 0.4655], ["O", 0.723, 0.475, 0.5011], ["O", 0.7357, 0.8089, 0.5462], ["Sm", 0.4662, 0.0759, 0.2553], ["Sm", 0.3538, 0.4465, 0.5947], ["Ga", 0.1781, 0.2344, 0.5713], ["Sm", 0.4633, 0.6737, 0.7793], ["O", 0.7384, 0.9241, 0.9382], ["O", 0.987, 0.5174, 0.4159], ["O", 0.7608, 0.8523, 0.3086], ["O", 0.1201, 0.701, 0.2548], ["O", 0.4122, 0.0452, 0.7376], ["O", 0.9609, 0.5821, 0.6428], ["O", 0.4668, 0.849, 0.8938], ["O", 0.673, 0.5237, 0.1901], ["O", 0.643, 0.7334, 0.7473], ["O", 0.9831, 0.7934, 0.4768], ["O", 0.1385, 0.2503, 0.1905], ["O", 0.5224, 0.2321, 0.8758], ["O", 0.9352, 0.8522, 0.0765], ["O", 0.3977, 0.4527, 0.7975], ["Sm", 0.0055, 0.2176, 0.8262], ["O", 0.0688, 0.0313, 0.2292], ["O", 0.4899, 0.8607, 0.5823], ["Sm", 0.5716, 0.836, 0.3995], ["Sm", 0.7718, 0.6352, 0.6318], ["O", 0.7185, 0.3233, 0.9893], ["O", 0.6621, 0.0097, 0.7046], ["Sm", 0.4229, 0.0694, 0.5549], ["O", 0.0369, 0.6164, 0.0307], ["O", 0.6645, 0.7504, 0.1052], ["O", 0.5619, 0.0585, 0.0644], ["O", 0.4827, 0.4238, 0.0374], ["O", 0.2337, 0.3107, 0.9556], ["O", 0.5616, 0.0379, 0.4277], ["O", 0.7479, 0.4642, 0.7365], ["Ga", 0.9928, 0.7158, 0.1499], ["Sm", 0.3374, 0.2111, 0.8107], ["O", 0.8818, 0.6482, 0.2469], ["O", 0.8925, 0.0822, 0.7589], ["Sm", 0.2805, 0.9139, 0.8165], ["O", 0.7105, 0.2197, 0.5897], ["Ga", 0.0537, 0.667, 0.3991], ["O", 0.879, 0.7344, 0.8006], ["Ga", 0.7244, 0.6866, 0.2383], ["Ga", 0.5484, 0.5675, 0.0933], ["Sm", 0.7161, 0.157, 0.3936], ["Ga", 0.7901, 0.0851, 0.6393], ["O", 0.5647, 0.6001, 0.9285], ["O", 0.2446, 0.4342, 0.2572], ["O", 0.3739, 0.2162, 0.1491], ["O", 0.2567, 0.5428, 0.0246], ["Ga", 0.2872, 0.2824, 0.2698], ["O", 0.3041, 0.9742, 0.1969], ["O", 0.8071, 0.5546, 0.9695], ["Sm", 0.5596, 0.0277, 0.8741], ["Sm", 0.9845, 0.2073, 0.2931], ["O", 0.9782, 0.3765, 0.9373]]}, "structure_after_r2scan": {"lattice_angstrom": [[11.8, 0.172, -0.317], [0.172, 11.446, -0.423], [-0.317, -0.423, 11.459]], "sites_fractional": [["Ga", 0.352, 0.8363, 0.5483], ["O", 0.8403, 0.0135, 0.5107], ["O", 0.3371, 0.1785, 0.3535], ["Ga", 0.9558, 0.9499, 0.1521], ["Sm", 0.7084, 0.9273, 0.1342], ["O", 0.1251, 0.1631, 0.4342], ["O", 0.22, 0.8726, 0.9499], ["Sm", 0.9146, 0.9076, 0.8483], ["O", 0.0625, 0.8933, 0.7272], ["O", 0.5357, 0.9112, 0.1985], ["O", 0.3374, 0.8099, 0.3894], ["O", 0.3614, 0.268, 0.6127], ["O", 0.2998, 0.7691, 0.6722], ["O", 0.6475, 0.6548, 0.4245], ["Sm", 0.2359, 0.0078, 0.3615], ["Ga", 0.8428, 0.855, 0.4641], ["Sm", 0.736, 0.7032, 0.939], ["O", 0.4237, 0.5175, 0.4338], ["Ga", 0.8541, 0.3976, 0.0237], ["Sm", 0.9873, 0.5413, 0.8391], ["O", 0.1477, 0.6292, 0.7878], ["Ga", 0.1822, 0.7171, 0.9245], ["Sm", 0.2957, 0.6086, 0.3133], ["Sm", 0.0962, 0.7203, 0.6263], ["O", 0.302, 0.9928, 0.558], ["O", 0.5309, 0.5402, 0.6457], ["O", 0.9895, 0.0048, 0.0105], ["Sm", 0.5726, 0.3001, 0.0922], ["O", 0.173, 0.1684, 0.6932], ["O", 0.8617, 0.2614, 0.4035], ["O", 0.9187, 0.3515, 0.1657], ["O", 0.941, 0.3247, 0.6477], ["Ga", 0.3417, 0.499, 0.9516], ["Ga", 0.6401, 0.8562, 0.6611], ["O", 0.1711, 0.6207, 0.464], ["Sm", 0.5938, 0.4196, 0.8283], ["O", 0.8479, 0.0467, 0.2317], ["O", 0.4442, 0.6816, 0.2016], ["O", 0.1629, 0.389, 0.5823], ["Sm", 0.1743, 0.0499, 0.0629], ["Ga", 0.7847, 0.3513, 0.6187], ["O", 0.1872, 0.1316, 0.8986], ["Ga", 0.0134, 0.4258, 0.5545], ["Sm", 0.3962, 0.8296, 0.0763], ["Sm", 0.7957, 0.4187, 0.3143], ["Sm", 0.1074, 0.4188, 0.1064], ["O", 0.6318, 0.2557, 0.2772], ["Ga", 0.5716, 0.5342, 0.4888], ["O", 0.7194, 0.4524, 0.5067], ["O", 0.779, 0.8203, 0.6027], ["Sm", 0.4805, 0.098, 0.2387], ["Sm", 0.3384, 0.4685, 0.5989], ["Ga", 0.2052, 0.2308, 0.5585], ["Sm", 0.4583, 0.6943, 0.7962], ["O", 0.7354, 0.9049, 0.9388], ["O", 0.9771, 0.4635, 0.4057], ["O", 0.7413, 0.8342, 0.3339], ["O", 0.0875, 0.6092, 0.2277], ["O", 0.4066, 0.067, 0.7724], ["O", 0.9666, 0.5657, 0.6343], ["O", 0.4808, 0.8628, 0.9127], ["O", 0.6553, 0.5158, 0.2082], ["O", 0.6408, 0.7343, 0.7539], ["O", 0.9678, 0.755, 0.461], ["O", 0.1441, 0.2319, 0.1698], ["O", 0.5196, 0.2489, 0.8826], ["O", 0.896, 0.8061, 0.1114], ["O", 0.3901, 0.4644, 0.798], ["Sm", 0.0189, 0.2083, 0.7993], ["O", 0.0805, 0.9971, 0.24], ["O", 0.5082, 0.8525, 0.5695], ["Sm", 0.5392, 0.8229, 0.3645], ["Sm", 0.7791, 0.6252, 0.6354], ["O", 0.7126, 0.3591, 0.9795], ["O", 0.6435, 0.0163, 0.6983], ["Sm", 0.4711, 0.0958, 0.5891], ["O", 0.0752, 0.6454, 0.0052], ["O", 0.6637, 0.7219, 0.1265], ["O", 0.6026, 0.0917, 0.0781], ["O", 0.4609, 0.4618, 0.0526], ["O", 0.2223, 0.4024, 0.951], ["O", 0.5559, 0.0337, 0.4193], ["O", 0.7642, 0.4617, 0.7479], ["Ga", 0.9636, 0.6589, 0.1274], ["Sm", 0.3283, 0.2515, 0.8326], ["O", 0.8744, 0.6128, 0.2659], ["O", 0.8752, 0.0856, 0.7735], ["Sm", 0.2334, 0.9783, 0.7604], ["O", 0.7052, 0.2142, 0.5976], ["Ga", 0.0201, 0.6144, 0.3743], ["O", 0.8791, 0.7059, 0.8123], ["Ga", 0.7282, 0.6696, 0.2685], ["Ga", 0.5499, 0.591, 0.108], ["Sm", 0.7316, 0.1308, 0.3867], ["Ga", 0.7784, 0.0774, 0.6466], ["O", 0.5747, 0.5986, 0.9331], ["O", 0.258, 0.4295, 0.2376], ["O", 0.3897, 0.2257, 0.1181], ["O", 0.3315, 0.6604, 0.9588], ["Ga", 0.2917, 0.274, 0.2334], ["O", 0.3164, 0.9824, 0.1837], ["O", 0.8726, 0.5615, 0.0169], ["Sm", 0.5684, 0.0375, 0.8893], ["Sm", 0.9963, 0.1921, 0.2881], ["O", 0.9794, 0.3601, 0.9306]]}, "run_times": ["r²SCAN and HSE06 on the channel's crystal in our DFT code (8 atoms): 8 s on 16 vCPUs (Intel Xeon).", "melt, quench and vibrations of the glass with PET-MAD, 6 runs (105 atoms): 1,373 to 2,282 s each on 4 vCPUs (AMD EPYC).", "r²SCAN relaxation of the glass in our DFT code, 6 runs (105 atoms): 150 to 548 s each on 16 vCPUs (AMD EPYC, Intel Xeon).", "levels of the glass in our DFT code, once with HSE06 and twice with dielectric-dependent PBE0, 6 runs (105 atoms): 307 to 929 s each on 16 vCPUs (AMD EPYC, Intel Xeon).", "melt and quench of the insulator on the channel with PET-MAD, 10 runs (280 atoms): 977 to 1,417 s each on 16 vCPUs (AMD EPYC, Intel Xeon).", "r²SCAN relaxation of the stack in our DFT code, 10 runs (376 atoms): 235 to 572 s each on 16 vCPUs (AMD EPYC, Intel Xeon)."]}